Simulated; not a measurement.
{"formula": "RaGa2GeS6", "space_group": "P1", "property": "spin–orbit splittings at the band edges", "method": {"name": "r²SCAN with spin–orbit coupling", "program": "dft", "known_error": "In our tests on 11 semiconductors with no atom heavier than tellurium, r²SCAN's split-off energies were typically 5% under the measured ones (in Carrier and Wei, arXiv:cond-mat/0403409), while its gaps are usually too narrow, and its spin splittings have had only one test against measurement (Sakano et al., arXiv:1205.3005)."}, "notes": ["The bands, and so the gap, were made self-consistent with spin–orbit coupling, with no atom moved.", "Coordinates of k are in the reciprocal axes of the conventional cell.", "The remaining notes are on the crystal's structure and ground state.", "Nearly all the compounds of Ra from which the hull is built are copies of like elements' compounds, so a missing competing phase is likelier than usual.", "The gap in r²SCAN is typically 20 to 30% too narrow, by our tests."], "structure": {"cell": {"a": 6.303, "b": 6.331, "c": 6.426, "alpha": 99.79, "beta": 102, "gamma": 99.52}, "sites": [["Ra", "1a", 0, 0, 0], ["Ga", "1a", 0.2059, 0.4794, 0.5968], ["Ga", "1a", 0.4659, 0.6181, 0.1842], ["Ge", "1a", 0.6199, 0.1968, 0.4569], ["S", "1a", 0.1346, 0.566, 0.2667], ["S", "1a", 0.3003, 0.1433, 0.5515], ["S", "1a", 0.4296, 0.7447, 0.8718], ["S", "1a", 0.5703, 0.2862, 0.1343], ["S", "1a", 0.7455, 0.8862, 0.4226], ["S", "1a", 0.8865, 0.4208, 0.7223]], "relaxed_in": "r²SCAN", "starting_structure": "a guess, made by putting other elements into another crystal's structure, with its cell estimated from like compounds, by learned potentials and a fit to DFT's volumes"}, "values": {"r²SCAN_gap_without_the_coupling_eV": 3.22, "r²SCAN_gap_with_the_coupling_eV": 3.2, "valence_top_at": "near k = (0.01, 0, −0.01)", "conduction_bottom_at": "near k = (0.42, 0.39, −0.57)", "valence_spin_splitting_meV": 0, "valence_spin_splitting_coefficient_α_eV_Å": "under 0.05", "conduction_spin_splitting_meV": 5}, "ground_state": {"method": "r²SCAN", "program": "dft", "energy_above_hull_meV_per_atom": 0, "magnetic_order": "none"}, "notes_on_the_results": {"notes": ["Without the coupling, neither edge is a threefold level that lies clear of the other bands, so no split-off energy is given.", "Spins at the valence edge: the band's two branches lie within 1 meV of each other. Near Γ they have no splitting that is linear in k, or one with a coefficient under 0.05 eV Å. The fit gives about 0.031, which is too small to be resolved here.", "Spins at the conduction edge: the band's two branches lie 5.2 meV apart. The edge lies 0.184 Å⁻¹ from the zone-boundary point k = (−0.5, 0.5, 0.5), where time reversal makes them meet, and 77 meV lower than the band there. That is more than the splitting, so the edge has been moved by something else, and no linear coefficient describes it. Close to that point the band's branches part by 2αk, with α of 0.05 eV Å roughly along [3 3 −2], under 0.05 roughly along [1 0 1], and next to nothing at right angles to both, which doesn't count as the edge's."]}, "run_times": {"this_property": ["r²SCAN+SOC single point with band energies (10 atoms, 48 k-points, with a search for the band edges over many further k-points): 13 min on 16 vCPUs (Intel Xeon)."]}}